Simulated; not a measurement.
{"formula": "Zn3P2", "space_group": "P4_2/nmc", "property": "relaxed structure and ground state", "method": {"name": "PBE0", "program": "dft", "in_general": "The crystal is relaxed with density functional theory in a plane-wave PAW code, using PBE0, a hybrid functional with a quarter of exact exchange, with spin. DFT starts from a learned potential's guess (PET-MAD or PET-OMat) where that lies near the starting structure, and from the starting structure too where the guess goes far. A few collinear magnetic orders are tried wherever a moment survives, and the relaxation keeps the starting symmetry unless such an order lowers it. All this is at 0 K, for perfectly ordered crystals, without zero-point energy, spin–orbit coupling, a Hubbard U or long-range dispersion forces. Here r²SCAN relaxes each crystal first and searches its magnetic orders. PBE0 then relaxes it again on a coarser k-mesh, and its energy is corrected to the usual mesh by the change that r²SCAN shows between the two. In HSE06, where we tested it, that leaves an error of about 2 meV per atom in an insulator, and up to 20 in a metal. Where both functionals give a crystal no moments and a gap of over 0.15 eV, and r²SCAN shows that the coarser mesh displaces its structure, that is corrected in the same way."}, "structure": {"origin_choice": 2, "cell": {"a": 8.087, "c": 11.397}, "sites": [["Zn", "8g", 0.25, 0.0339, 0.1347], ["Zn", "8g", 0.25, 0.5031, 0.3974], ["Zn", "8g", 0.25, 0.5339, 0.8564], ["P", "4c", 0.75, 0.25, 0.003], ["P", "4d", 0.25, 0.25, 0.4949], ["P", "8f", 0.0044, 0.9956, 0.25]], "relaxed_in": "PBE0", "starting_structure": "a measured one from the Crystallography Open Database", "before_relaxation": {"space_group": "P4_2/nmc", "origin_choice": 2, "cell": {"a": 8.078, "c": 11.397}, "sites": [["Zn", "8g", 0.25, 0.0325, 0.1334], ["Zn", "8g", 0.25, 0.5033, 0.3962], ["Zn", "8g", 0.25, 0.5324, 0.8568], ["P", "4c", 0.75, 0.25, 0.0029], ["P", "4d", 0.25, 0.25, 0.4943], ["P", "8f", 0.0043, 0.9957, 0.25]]}}, "values": {"volume_Å3_per_atom": 18.63, "density_g_per_cm3": 4.6, "formation_energy_eV_per_atom": -0.288, "band_gap_eV": 1.78, "least_direct_gap_eV": 1.78, "magnetic_order": "none"}, "measured": ["Measured at an unlisted temperature: a = 8.078 Å and c = 11.397 Å (Zhurnal Strukturnoi Khimii 45, 889, 2004; COD 1539991). The relaxed volume is 0.2% larger. In the measured cell, the relaxed fractional coordinates put every atom within 0.02 Å of its measured place."], "notes_on_the_results": {"notes": ["Relaxed Zn₃P₂: space group P4_2/nmc, 40 atoms in the primitive cell, 18.63 Å³ per atom, 4.60 g/cm³", "Neighbours: Zn1 has 4 P (1 at 2.37, 2 at 2.40 and 1 at 2.78 Å) and 3 Zn (1 at 3.01 and 2 at 3.06 Å) [ZnP₄ tetrahedron, uneven bonds, angles 102 to 118°]. Zn2 has 4 P (2 at 2.33 and 2 at 2.60 Å) and 5 Zn (1 at 3.01, 2 at 3.06 and 2 at 3.11 Å) [ZnP₄ tetrahedron, uneven bonds, angles 100 to 120°]. Zn3 has 4 P (1 at 2.37, 2 at 2.41 and 1 at 2.79 Å) [ZnP₄ tetrahedron, uneven bonds, angles 100 to 117°]. P1 has 6 Zn (2 at 2.33, 2 at 2.37 and 2 at 2.78 Å). P2 has 6 Zn (2 at 2.33, 2 at 2.37 and 2 at 2.79 Å). P3 has 6 Zn (2 at 2.40, 2 at 2.41 and 2 at 2.60 Å).", "Formation energy: −0.288 eV per atom, from hcp Zn (space group P6_3/mmc) and black P (space group Cmce; measured enthalpies start from red P or else from white P, which lies higher).", "Magnetism: no moments.", "r²SCAN had relaxed the crystal to 18.27 Å³ per atom.", "Band gap (PBE0): 1.78 eV, direct, at Γ. On this structure r²SCAN's gap is 0.66 eV, and direct."]}, "run_times": {"this_calculation": ["The learned potential PET-MAD, first guess at the structure, which DFT may not use (40 atoms): 10 s on 4 vCPUs (AMD EPYC).", "r²SCAN single point, 2 runs (40 atoms, 18 k-points): 43 s and 97 s (spin-polarised) on 4 vCPUs (Intel Xeon).", "r²SCAN single point (40 atoms, 64 k-points): 4 s on one H100 GPU.", "r²SCAN single point (40 atoms, 64 k-points): 18 s on 16 vCPUs (AMD EPYC).", "r²SCAN relaxation (40 atoms, 36 k-points, 5 steps): 44 s on 16 vCPUs (AMD EPYC).", "PBE0 relaxation (40 atoms, 18 k-points, 4 steps): 9.1 min on 32 vCPUs (Intel Xeon).", "r²SCAN single point with band energies, 2 runs (40 atoms, 36 k-points): 14 s (bands at 4 k-points) and 30 s (bands at 42 k-points) on 16 vCPUs (AMD EPYC).", "PBE0 single point (40 atoms, 3×3×3 k-mesh): 95 s on 32 vCPUs (AMD EPYC).", "Together these used 6.3 vCPU-hours and 4 s of an H100."]}}